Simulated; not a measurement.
{"formula": "HfTaCu", "space_group": "P4/nmm", "property": "plasma frequency and Fermi velocity", "method": {"name": "r²SCAN", "program": "The DFT code and BoltzTraP2 26.3.1", "known_error": "In our tests on 28 metals, its plasma frequencies missed the measured ones by 13% in the median and were mostly too high, most of all in the magnets Fe and FeSn, at 1.7 and 2.6 times the measured."}, "notes": ["BoltzTraP2 interpolated the bands from 192 irreducible k-points. The sums over the Fermi surface are at 300 K, without spin–orbit coupling. The plasma frequency is Drude's, unscreened. All electrons are taken to have one mean free path λ, which isn't calculated. Correlations that make electrons heavier are left out."], "structure": {"origin_choice": 2, "cell": {"a": 3.325, "c": 9.305}, "sites": [["Hf", "2c", 0.25, 0.25, 0.2262], ["Ta", "2c", 0.25, 0.25, 0.5817], ["Cu", "2c", 0.25, 0.25, 0.9324]], "relaxed_in": "r²SCAN", "starting_structure": "a calculated one from the Alexandria database"}, "values": {"plasma_frequency_eV": 5.13, "rms_fermi_velocity_1e5_m_per_s": 4.7, "resistivity_times_mean_free_path_1e-16_ohm_m2": 9.06, "lowest_plasma_frequency_eV": 3.27, "highest_plasma_frequency_eV": 5.85, "resistivity_times_mean_free_path_along_best_axis_1e-16_ohm_m2": 6.96, "resistivity_times_mean_free_path_along_worst_axis_1e-16_ohm_m2": 22.7}, "ground_state": {"method": "r²SCAN", "program": "dft", "energy_above_hull_meV_per_atom": 52, "magnetic_order": "none"}, "notes_on_the_results": {"notes": ["The plasma frequency is 5.85 eV in the ab plane and 3.27 along c, with a root mean square of 5.13. On their own k-mesh, these sums have 0.78 states per eV and atom at the Fermi level.", "The resistivity times λ is 6.96 × 10⁻¹⁶ Ω m² in the ab plane and 22.7 along c, with a harmonic mean of 9.06."]}, "run_times": {"this_property": ["r²SCAN single point with band energies, 3 runs (6 atoms, 432 k-points): from 13 s (bands at 84 k-points) to 34 s (bands at 320 k-points) on 4 vCPUs (AMD EPYC), summing to 66 s.", "BoltzTraP2, band interpolation and Boltzmann transport, 2 runs (6 atoms, 5 bands): 4 s (84 irreducible k-points) and 4 s (192 irreducible k-points) on 4 vCPUs (Intel Xeon).", "Together these used 4.9 vCPU-minutes."]}}